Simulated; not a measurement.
{"formula": "ScMg", "space_group": "Pm-3m", "property": "a calculation that gave no result", "of": {"calculation": "magnetocrystalline anisotropy", "settings": {"functional": "r2SCAN", "self-consistent": false}}, "method": {"name": "magnetocrystalline anisotropy, for the crystal as relaxed in r²SCAN", "program": "dft"}, "caution": "The crystal's structure or ground state is in some doubt; see the notes after the results.", "structure": {"cell": {"a": 3.598}, "sites": [["Sc", "1a", 0, 0, 0], ["Mg", "1b", 0.5, 0.5, 0.5]], "relaxed_in": "r²SCAN", "starting_structure": "a calculated one from the Materials Project"}, "ground_state": {"method": "r²SCAN", "program": "dft", "energy_above_hull_meV_per_atom": 0, "magnetic_order": "antiferromagnetic", "kind_of_order_is_decided_in_this_method": false}, "notes_on_the_results": {"notes": ["The anisotropy is not settled, since the spins' response to spin–orbit coupling could not be solved.", "The remaining notes are on the crystal's structure and ground state.", "The magnetic order is undecided, since the lowest states are too close to rank with confidence. DFT often gives a metal weak moments that the real one lacks, so this one's may not be real.", "In its magnetic order, a distortion strains the crystal by up to 0.8%, which is averaged out in the structure that is given."]}, "run_times": {"this_calculation": ["r²SCAN single point with force-theorem magnetic anisotropy, stopped by an error (4 atoms, 432 k-points, spin-polarised): 6 s on 16 vCPUs (AMD EPYC)."]}}